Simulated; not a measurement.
{"formula": "V5Cr", "space_group": "Cmmm", "property": "electric field gradients and quadrupole couplings", "method": {"name": "r²SCAN", "program": "dft", "known_error": "In our tests on 74 crystals, none a known magnet or with a U, 83 quadrupole couplings lay typically 10% from the measured ones, but small ones can be far off, and in four salts with nearly degenerate d orbitals Fe's Mössbauer splittings were mostly 1.6 to 3 times too large."}, "notes": ["The gradients are for atoms at rest. Vzz is the tensor's principal value of largest size. A coupling is the size of eQVzz/h, for the isotope's tabulated quadrupole moment Q (Stone, IAEA, INDC(NDS)-0833, 2021). A site's number counts its element's sites in the structure's order.", "The gradients are those of the magnetic state, whose order, uneven filling of the orbitals or slight distortion can give a site a gradient or an asymmetry that the structure's symmetry forbids. Where it makes a site's atoms differ, the largest is given. An NQR line leaves out the hyperfine field of that order, which would split it.", "The remaining notes are on the crystal's structure and ground state.", "r²SCAN puts the magnetic metals Cr, Fe and Co too low in energy beside many of their compounds, so one that has been made can seem unstable, most of all where that element is among its competing phases.", "r²SCAN can give a metal moments that are too large, or that the real one lacks, and can choose the wrong order."], "caution": "Some of these results are doubtful; see the notes after them.", "structure": {"cell": {"a": 4.077, "b": 8.896, "c": 4.282}, "sites": [["V", "2a", 0, 0, 0], ["V", "4i", 0, 0.3358, 0], ["V", "4j", 0, 0.1617, 0.5], ["Cr", "2c", 0.5, 0, 0.5]], "relaxed_in": "r²SCAN", "starting_structure": "a calculated one from the Alexandria database"}, "values": {"sites": {"V1": {"Vzz_1e21_V_per_m2": -0.99, "asymmetry": 0.18, "Vzz_axis": "along c", "isotope": "51V", "quadrupole_coupling_size_MHz": 1.24, "highest_NQR_line_MHz": 0.266}, "V2": {"Vzz_1e21_V_per_m2": 1.26, "asymmetry": 0.2, "Vzz_axis": "along a", "isotope": "51V", "quadrupole_coupling_size_MHz": 1.59, "highest_NQR_line_MHz": 0.339}, "V3": {"Vzz_1e21_V_per_m2": 0.55, "asymmetry": 0.19, "Vzz_axis": "along a", "isotope": "51V", "quadrupole_coupling_size_MHz": 0.693, "highest_NQR_line_MHz": 0.148}, "Cr": {"Vzz_1e21_V_per_m2": 0.51, "asymmetry": 0.17, "isotope": "53Cr", "quadrupole_coupling_size_MHz": 1.86, "highest_NQR_line_MHz": 0.932}}}, "ground_state": {"method": "r²SCAN", "program": "dft", "energy_above_hull_meV_per_atom": 20, "magnetic_order": "ferrimagnetic", "kind_of_order_is_decided_in_this_method": false}, "notes_on_the_results": {"notes": ["By Löwdin's projections, V1's d orbitals hold 4.04 electrons, and dxy + dx²−y² − (dxz + dyz)/2 − dz² is +0.05, with z along the axis of Vzz; V2's d orbitals hold 4.02 electrons, and dxy + dx²−y² − (dxz + dyz)/2 − dz² is −0.08, with z along the axis of Vzz; V3's d orbitals hold 4.00 electrons, and dxy + dx²−y² − (dxz + dyz)/2 − dz² is 0.00, with z along the axis of Vzz. These counts move charge from anions to cations, so they compare only between sites with like neighbours, and to about 0.03 electron. A positive imbalance makes Vzz more positive, but uneven p orbitals, which aren't counted, often outweigh it.", "At Cr, a coarser mesh of k-points may change the gradient by up to a quarter, or by 0.04 × 10²¹ V/m² where it is small.", "The remaining notes are on the crystal's structure and ground state.", "The magnetic order is undecided, since the lowest states are too close to rank with confidence."]}, "run_times": {"this_property": ["r²SCAN single point with electric field gradients, 2 runs (6 atoms, spin-polarised): 45 s (2,352 k-points) and 76 s (4,860 k-points) on 16 vCPUs (AMD EPYC).", "r²SCAN single point (6 atoms, 1,152 k-points, spin-polarised): 4.6 min on 4 vCPUs (Intel Xeon).", "Together these used 51 vCPU-minutes."]}}